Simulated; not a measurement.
{"formula": "MnInZrTe3", "space_group": "Cmcm", "property": "band gap", "method": {"name": "HSE06, without phonons or spin–orbit coupling", "program": "dft", "known_error": "In our tests HSE06 left no gap in two magnets that are measured to have one of about 1 eV or more."}, "notes": ["The calculation keeps the crystal's symmetry, so it could miss a gap that needs orbitals or charges to order, or atoms to pair.", "The remaining notes are on the crystal's structure and ground state.", "r²SCAN+rVV10 can give a metal moments that are too large, or that the real one lacks, and can choose the wrong order."], "caution": "The crystal's structure or ground state is in some doubt; see the notes after the results.", "values": {"band_gap_eV": 0.0}, "structure": {"cell": {"a": 4.107, "b": 14.991, "c": 10.909}, "sites": [["Mn", "4c", 0, 0.4576, 0.25], ["In", "4c", 0, 0.7563, 0.25], ["Zr", "4a", 0, 0, 0], ["Te", "4c", 0, 0.0752, 0.25], ["Te", "8f", 0, 0.3619, 0.0446]], "relaxed_in": "r²SCAN+rVV10", "starting_structure": "a calculated one from the Open Quantum Materials Database"}, "ground_state": {"method": "r²SCAN+rVV10", "program": "dft", "energy_above_hull_meV_per_atom": 58, "band_gap_eV": 0.0, "band_gap_with_spin_orbit_eV": 0.0, "magnetic_order": "antiferromagnetic", "kind_of_order_is_decided_in_this_method": false}, "notes_on_the_results": {"notes": ["The remaining notes are on the crystal's structure and ground state.", "The magnetic order is undecided, since the lowest states are too close to rank with confidence."]}, "run_times": {"this_property": ["HSE06 single point with band energies, 2 runs (24 atoms, 24 k-points, bands at 7 k-points, spin-polarised): 92 s to 1.8 min each on 32 vCPUs (AMD EPYC).", "PBEsol+U single point, 2 runs (24 atoms, 6 k-points, spin-polarised): 14 to 15 s each on 4 vCPUs.", "PBEsol+U search for the lowest filling of the orbitals (24 atoms, 6 k-points, spin-polarised, light settings): 73 s on 4 vCPUs (Intel Xeon).", "Together these used 1.9 vCPU-hours."]}}